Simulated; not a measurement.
{"formula": "ZnBeO2", "space_group": "I-42d", "property": "orbital make-up of the electronic states", "method": {"name": "r²SCAN, with Löwdin's projections of the states", "program": "our DFT code", "known_error": "In our tests on 61 crystals, our DFT code and VASP agreed within 0.05 eV on a centre and 1 point on a share nine times in ten, but another choice of orbitals often changes a share by 10 to 60% of itself, and typically moves a centre by 0.1 eV, or by 0.3 for an early metal's d and 0.7 for a metal's p."}, "notes": ["Our DFT code projects the states on free atoms' orbitals, made orthogonal by Löwdin's method, and our own script averages over energy, so counts and shares are approximate.", "A shell's centre is the mean energy of the middle 80% of its filled states, over all its element's atoms, and its marks are the means around their 10% and 90% points. Its count includes its share of the bonds, so a formally empty shell has one too.", "What a shell has below the lowest energy that is counted, as in the 2s bands of N, O and F, is left out, so its count can be short.", "In our tests against measurement (in arXiv:1505.05245 and arXiv:2007.11150), r²SCAN put the d states of Zn and Cd 1.6 to 3.2 eV too high.", "Energies are from the valence-band top, and states are counted down to −12 eV, or −17 for Zn 3d. A shell may have gaps between its marks, so its centre is a mean and needn't be a level. Weight in a distant band can pull a mark far out, and the centre too.", "The shares of the highest filled and the lowest empty state are means over any states that are degenerate with them. Those within 0.3 eV can differ, since a flatter band nearby can outweigh that state.", "The remaining notes are on the crystal's structure and ground state.", "The gap in r²SCAN is typically 20 to 30% too narrow, by our tests."], "caution": "Some of these results are doubtful; see the notes after them.", "values": {"filled_shells": {"Zn 3d": {"electrons_per_atom": 9.9, "centre_eV": -4.44, "lower_mark_eV": -5.6, "upper_mark_eV": -2.0}, "O 2p": {"electrons_per_atom": 5.2, "centre_eV": -2.83, "lower_mark_eV": -5.7, "upper_mark_eV": -0.6}}, "shares_within_0.3_eV_of_the_valence_band_top_percent": {"O 2p": 80, "Zn 3d": 18, "the rest": 3}, "shares_within_0.3_eV_of_the_conduction_band_bottom_percent": {"O 2p": 13, "the rest": 87}, "shares_of_the_highest_filled_state_percent": {"O 2p": 83, "Zn 3d": 16, "the rest": 1}, "shares_of_the_lowest_empty_state_percent": {"O 2p": 10, "the rest": 90}}, "structure": {"cell": {"a": 4.256, "c": 7.915}, "sites": [["Zn", "4a", 0, 0, 0], ["Be", "4b", 0, 0, 0.5], ["O", "8d", 0.312, 0.25, 0.125]], "relaxed_in": "r²SCAN", "starting_structure": "a calculated one from the Materials Project"}, "ground_state": {"method": "r²SCAN", "program": "our DFT code", "energy_above_hull_meV_per_atom": 43, "magnetic_order": "none"}, "notes_on_the_results": {"notes": ["The rest of the states lies in shells that aren't named, such as most elements' outer s, or in no orbital, as between the atoms. At the conduction-band bottom it is so large that the named shells are a poor description. Most metals' empty p shells aren't projected on, so their neighbours' counts and shares take in part of that weight."]}, "run_times": {"this_property": ["Our DFT code, r²SCAN single point with density of states (8 atoms, 7×7×7 k-mesh, 15×15×15 k-mesh for the density of states): 24 s on 4 vCPUs (AMD EPYC)."]}}